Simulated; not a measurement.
{"formula": "BaCuMgTe3", "space_group": "Cmcm", "property": "electric field gradients and quadrupole couplings", "method": {"name": "r²SCAN+rVV10", "program": "dft", "known_error": "In our tests on 74 crystals, 83 quadrupole couplings of various elements lay typically 10% from the measured ones, and within 25% four times in five, though small ones can be far off."}, "notes": ["The gradients are for atoms at rest. Vzz is the tensor's principal value of largest size. A coupling is the size of eQVzz/h, for the isotope's tabulated quadrupole moment Q (Stone, IAEA, INDC(NDS)-0833, 2021). A site's number counts its element's sites in the structure's order.", "Spin–orbit coupling is left out, which can move the gradients at and beside Te. In our tests it moved some heavy elements' by next to nothing, and Bi's in Bi₂Se₃ by over half."], "caution": "Some of these results are doubtful; see the notes after them.", "structure": {"cell": {"a": 4.405, "b": 13.838, "c": 11.382}, "sites": [["Ba", "4c", 0, 0.2469, 0.25], ["Cu", "4c", 0, 0.5431, 0.25], ["Mg", "4a", 0, 0, 0], ["Te", "4c", 0, 0.9457, 0.25], ["Te", "8f", 0, 0.3615, 0.5517]], "relaxed_in": "r²SCAN+rVV10", "starting_structure": "a calculated one from the Alexandria database"}, "values": {"sites": {"Ba": {"Vzz_1e21_V_per_m2": 2.38, "asymmetry": 0.57, "isotope": "137Ba", "quadrupole_coupling_size_MHz": 13.6, "highest_NQR_line_MHz": 7.15}, "Cu": {"Vzz_1e21_V_per_m2": 0.91, "asymmetry": 0.02, "Vzz_axis": "along a", "isotope": "63Cu", "quadrupole_coupling_size_MHz": 4.83, "highest_NQR_line_MHz": 2.42}, "Mg": {"Vzz_1e21_V_per_m2": 0.26, "asymmetry": 0.54, "isotope": "25Mg", "quadrupole_coupling_size_MHz": 1.23, "highest_NQR_line_MHz": 0.35}, "Te1": {"Vzz_1e21_V_per_m2": 11.1, "asymmetry": 0.96}, "Te2": {"Vzz_1e21_V_per_m2": 19.2, "asymmetry": 0.19}}}, "ground_state": {"method": "r²SCAN+rVV10", "program": "dft", "energy_above_hull_meV_per_atom": 69, "magnetic_order": "none"}, "notes_on_the_results": {"notes": ["By Löwdin's projections, Cu's d orbitals hold 9.76 electrons, and dxy + dx²−y² − (dxz + dyz)/2 − dz² is +0.03, with z along the axis of Vzz. These counts move charge from anions to cations, so they compare only between sites with like neighbours, and to about 0.03 electron. A positive imbalance makes Vzz more positive, but uneven p orbitals, which aren't counted, often outweigh it.", "At Ba, Mg, Te1 and Te2, a coarser mesh of k-points may change the gradient by up to a quarter, or by 0.04 × 10²¹ V/m² where it is small.", "Where the asymmetry is near 1, Vzz's sign and axis say little."]}, "run_times": {"this_property": ["r²SCAN+rVV10 single point with electric field gradients, 2 runs (12 atoms): 13 s (288 k-points) and 39 s (576 k-points) on 16 vCPUs (AMD EPYC).", "r²SCAN+rVV10 single point (12 atoms, 288 k-points): 26 s on 16 vCPUs (AMD EPYC).", "Together these used 21 vCPU-minutes."]}}